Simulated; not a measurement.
{"material": "amorphous Zn₇₆Mg₂₄ oxide", "family": "amorphous oxide semiconductors", "design": {"base": "Zn", "second": "Mg", "second_percent": 24, "third": null, "third_percent": 0, "fourth": null, "fourth_percent": 0}, "nominal_atomic_percent": {"Mg": 12.0, "O": 50.0, "Zn": 38.0}, "method": "One cell of this glass, which learned potentials quenched from the melt and DFT then relaxed. One cell's values scatter about the glass's. Springs kept the hot anions from pairing. So fast a quench leaves more disorder than a real glass has, and the composition may really crystallise or unmix. VASP then calculated the cells in r²SCAN+rVV10 at one k-point, without spin. A cell counts as relaxed if no force is over 0.15 eV/Å. A learned potential proposes how the ions follow a strain or a field, and directions in which it slides are pinned. That can leave one cell's modulus a fifth too high. The moduli are Voigt's averages, an upper bound. Neighbours are counted within 1.32 times the cation's usual distance to its three nearest anions, and their means are over the cations. The mean bond length averages each kind of bond's median. The formation energy is from the elements' crystals and molecules, whose runs had their own cutoff and k-meshes, with no correction. The electrons' responses are plain r²SCAN's. ε∞ is from our DFT code, by perturbation theory on a 3×3×3 mesh, with the cells as VASP had relaxed them. The ions' part of κ is VASP's, with Born charges from a finite field at one k-point. The spectrum is VASP's, of independent electrons on a 3×3×3 mesh, with the empty bands raised by HSE06's shift. Tauc's line is fitted where α is 30,000 to 200,000 per cm, and no gap is given where it ends well below the cells' lowest transitions. The index is at 633 nm, from our DFT code's ε∞, with that spectrum's dispersion.", "check_against_measurements": {"summary": "Against measurements on dense films and bulk glasses of oxides and oxynitrides, this method's mean error, and its root-mean-square error in a change, were: density 1% low and 5% (45 cases); Young's modulus 18% low and 21% (29 cases); index 1% high and 3% (34 cases); dielectric constant κ 3% low and 37% (76 cases); Tauc gap 13% low and 23% (31 cases, and 1 with no value). Over amorphous materials of all sorts, they were 1% high and 2% for 50 bond lengths, and 1% high and 13% for 53 coordination numbers. No formation energy or thermal conductivity was compared. Those cases had ε∞ from VASP's finite field at one k-point, so the index and κ with our DFT code's ε∞ haven't been compared with measurements.", "properties": {"density": {"bar": "met", "least_change_taken_as_resolved": "12%"}, "Young's modulus": {"bar": "missed, with an error in a change of 21% (23% among films), against a bar of 11% and 64% for predicting no change", "least_change_taken_as_resolved": "26%"}, "refractive index": {"bar": "missed, with an error in a change of 4.1% among films, against a bar of 3.5% and 19% for predicting no change", "least_change_taken_as_resolved": "7%"}, "dielectric constant κ": {"bar": "missed, with an error in a change of 37% (45% among films), against a bar of 15% and 90% for predicting no change", "least_change_taken_as_resolved": "57%"}, "mean bond length": {"bar": "missed, with an error in a change of 2.7% among films, against a bar of 2% and 22% for predicting no change", "least_change_taken_as_resolved": "4%"}, "mean coordination number": {"bar": "missed, with an error in a change of 13% (15% among films), against a bar of 10% and 69% for predicting no change", "least_change_taken_as_resolved": "17%"}}}, "atoms_in_the_cell": {"Mg": 12, "O": 50, "Zn": 38}, "density_g_per_cm3": 4.994, "youngs_modulus_gpa": 94.074, "mean_coordination": 4.24, "mean_bond_length_angstrom": 1.992, "formation_energy_ev_per_atom": -1.825, "static_dielectric_constant": 12.705, "refractive_index": 2.035, "bulk_modulus_gpa": 98.032, "shear_modulus_gpa": 35.101, "electronic_dielectric_constant": 3.932, "hse06_gap_between_levels_at_gamma_ev": 2.703, "failures": [], "structure_from_the_learned_potential": {"cubic_cell_side_angstrom": 10.626, "positions_angstrom": {"Mg": [[7.222, 7.577, 10.551], [1.084, 6.33, 2.868], [1.769, 8.371, 0.758], [4.836, 6.461, 8.615], [0.296, 9.164, 6.667], [1.843, 6.323, 9.232], [10.114, 8.174, 9.266], [4.786, 8.935, 10.612], [6.671, 4.508, 0.069], [0.624, 3.486, 8.43], [5.236, 2.832, 1.906], [9.227, 3.636, 6.033]], "O": [[2.5, 8.622, 4.551], [4.88, 5.056, 10.079], [4.22, 2.003, 0.353], [2.917, 6.665, 2.118], [3.933, 0.836, 3.907], [4.03, 10.211, 9.157], [9.264, 10.489, 2.456], [9.164, 2.391, 7.523], [2.179, 10.147, 6.954], [6.159, 7.95, 8.903], [6.389, 1.465, 2.815], [3.319, 7.507, 9.824], [3.896, 7.354, 7.044], [10.06, 3.829, 9.944], [1.458, 1.819, 7.944], [8.965, 1.156, 0.077], [4.36, 2.549, 8.101], [6.976, 0.317, 8.464], [7.538, 0.372, 5.263], [6.783, 3.012, 9.466], [1.234, 7.517, 7.665], [5.635, 7.443, 1.051], [5.012, 10.455, 6.301], [8.017, 5.845, 0.216], [0.521, 7.012, 10.434], [1.097, 2.192, 1.813], [6.94, 4.064, 2.038], [1.222, 10.33, 10.617], [5.416, 8.916, 3.58], [1.453, 2.547, 4.699], [0.538, 8.174, 2.366], [0.318, 4.524, 6.812], [10.531, 4.828, 2.284], [7.071, 7.854, 5.923], [6.022, 5.444, 7.278], [6.091, 10.408, 0.614], [8.473, 5.334, 5.48], [10.342, 7.734, 5.361], [3.732, 3.67, 2.704], [8.76, 8.731, 0.006], [9.155, 6.726, 8.304], [2.126, 5.781, 4.583], [6.487, 2.987, 5.648], [8.249, 7.172, 2.855], [5.441, 6.022, 4.188], [3.439, 9.521, 1.411], [9.187, 2.613, 4.286], [1.994, 4.392, 9.686], [0.076, 10.519, 5.181], [9.959, 9.829, 8.237]], "Zn": [[8.576, 7.158, 4.776], [0.877, 3.838, 0.668], [10.562, 0.717, 1.162], [3.371, 10.152, 5.289], [0.702, 0.36, 8.875], [5.257, 7.061, 5.805], [5.971, 3.483, 7.668], [3.416, 0.962, 7.782], [2.69, 2.145, 3.173], [3.014, 0.492, 0.281], [10.27, 6.332, 6.76], [7.469, 2.952, 3.543], [7.414, 6.854, 7.605], [9.148, 0.589, 4.253], [6.599, 4.894, 5.336], [5.077, 10.519, 2.406], [8.577, 5.352, 2.044], [2.279, 7.202, 5.913], [3.754, 5.332, 3.506], [1.077, 1.248, 6.109], [8.423, 10.284, 9.533], [9.323, 8.552, 1.852], [3.589, 8.324, 2.98], [4.108, 6.24, 0.713], [9.688, 5.705, 9.962], [8.656, 2.605, 9.432], [5.604, 1.395, 4.948], [7.91, 1.104, 6.963], [0.627, 9.066, 4.019], [5.75, 1.268, 9.806], [1.583, 4.242, 5.45], [6.287, 7.291, 2.843], [6.416, 9.482, 5.139], [2.94, 8.741, 8.2], [3.708, 3.474, 9.7], [7.654, 0.542, 1.493], [5.688, 9.593, 7.933], [0.066, 3.103, 3.243]]}}, "structure_relaxed_by_dft": {"cubic_cell_side_angstrom": 10.594, "positions_angstrom": {"Mg": [[7.206, 7.478, 10.481], [1.097, 6.329, 2.846], [1.791, 8.375, 0.734], [4.817, 6.445, 8.575], [0.384, 9.16, 6.626], [1.824, 6.373, 9.216], [10.034, 8.244, 9.178], [4.831, 8.964, 0.009], [6.699, 4.418, 0.015], [0.75, 3.544, 8.436], [5.151, 2.827, 1.893], [9.235, 3.571, 5.96]], "O": [[2.533, 8.58, 4.539], [4.919, 5.032, 10.032], [4.23, 1.994, 0.322], [2.921, 6.656, 2.082], [3.824, 0.909, 4.075], [4.056, 10.188, 9.144], [9.182, 10.458, 2.414], [9.433, 2.148, 7.268], [2.164, 10.128, 6.965], [6.136, 7.93, 8.866], [6.209, 1.411, 2.861], [3.313, 7.521, 9.828], [3.843, 7.302, 7.038], [10.047, 3.842, 9.85], [1.442, 1.785, 8.152], [9.338, 1.071, 10.292], [4.416, 2.458, 8.099], [6.987, 0.327, 8.386], [7.599, 0.353, 5.309], [6.894, 3.031, 9.273], [1.21, 7.536, 7.664], [5.639, 7.442, 1.026], [5.044, 10.304, 6.228], [8.006, 5.778, 0.219], [0.487, 7.068, 10.389], [1.076, 2.178, 1.83], [6.872, 3.977, 1.996], [1.24, 10.234, 10.585], [5.458, 8.928, 3.52], [1.299, 2.541, 4.781], [0.581, 8.187, 2.354], [0.334, 4.526, 6.821], [10.512, 4.837, 2.244], [7.069, 7.792, 5.86], [5.984, 5.446, 7.228], [6.259, 10.415, 0.437], [8.512, 5.298, 5.467], [10.381, 7.707, 5.323], [3.64, 3.645, 2.7], [8.717, 8.661, 0.007], [9.106, 6.735, 8.28], [2.125, 5.774, 4.544], [6.383, 3.066, 5.52], [8.255, 7.117, 2.839], [5.409, 6.065, 4.158], [3.512, 9.571, 1.452], [9.079, 2.623, 4.189], [2.04, 4.458, 9.686], [0.109, 10.517, 5.153], [9.796, 9.823, 8.009]], "Zn": [[8.616, 7.134, 4.744], [0.856, 3.812, 0.657], [10.552, 0.678, 1.195], [3.286, 10.149, 5.362], [0.269, 0.511, 9.053], [5.2, 7.122, 5.776], [5.981, 3.464, 7.536], [3.237, 0.978, 7.868], [2.588, 2.162, 3.29], [2.985, 0.502, 0.212], [10.213, 6.319, 6.743], [7.291, 2.936, 3.606], [7.375, 6.861, 7.577], [9.159, 0.63, 4.239], [6.611, 4.994, 5.313], [4.814, 10.59, 2.588], [8.54, 5.281, 2.034], [2.224, 7.17, 5.903], [3.76, 5.317, 3.479], [0.737, 1.381, 6.321], [8.006, 10.275, 9.874], [9.352, 8.451, 1.802], [3.63, 8.259, 2.989], [4.12, 6.223, 0.684], [9.685, 5.724, 9.928], [8.738, 2.556, 9.172], [5.588, 1.344, 5.174], [8.416, 0.463, 7.074], [0.679, 9.087, 3.999], [5.701, 1.36, 9.592], [1.579, 4.257, 5.425], [6.304, 7.281, 2.807], [6.49, 9.448, 5.067], [2.931, 8.741, 8.191], [3.715, 3.483, 9.652], [7.448, 0.331, 1.814], [5.679, 9.591, 7.904], [0.025, 3.125, 3.224]]}}, "run_times": ["melt and quench on the learned potential PET-MAD-S 1.6, 3 runs (100 atoms): 2,295 to 3,267 s each on 16 vCPUs (AMD EPYC, Intel Xeon).", "r²SCAN response to a field in our DFT code, 4 runs (100 atoms): 26 to 27 s each on one H100."]}